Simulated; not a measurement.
{"material": "amorphous Ti₀.₇Zr₀.₃O₂ on GaN", "family": "amorphous insulators on GaN and silicon carbide", "design": {"channel": "GaN", "host": "Ti", "guest": "Zr", "share": 0.3, "nitrogen": 0}, "what": "one cell of amorphous Ti₀.₇Zr₀.₃O₂", "formula": "Ti24Zr10O68", "method": "Quenched from the melt with the learned potential PET-MAD, which also gave the vibrations, and relaxed with its cell in r²SCAN (our DFT code). The gap with vibrations is from one snapshot, so its difference from the gap at rest is noisy. A gap is at Γ. It passes over one filled level for every 20 anions, and up to as many empty ones that are spread over fewer than ten atoms. The number of empty levels that are passed over is 0 in r²SCAN, 0 in HSE06, and in dielectric-dependent PBE0 0 at rest and 1 in the snapshot. So those four gaps may not all end on the same level. With no empty level passed over in each, and the same filled ones, the gaps would be 3.38, 4.58, 4.98 and 4.54 eV. Our DFT code is version 0.2.0, and VASP is version 6.6.1, in our patched build r10. PET-MAD gives forces in two ways, as the gradient of its energy and by a quicker direct prediction, which needn't agree with it. This cell was quenched with the gradient, and the glasses in the method's own check against measurements with the direct forces. The optical permittivity is from r²SCAN in VASP.", "check_against_measurements": {"summary": "Barriers for holes were compared with 18 photoemission values from three groups, mostly of simple oxides on GaN. A change of insulator within one group's values was 0.63 eV off, against 1.03 eV for predicting no change, but among the metal oxides alone it was hardly better than predicting no change. Barriers for electrons failed the same check (1.6 eV off, no better than no change), and oxynitrides, the interface's own dipole and the other properties are unchecked.", "properties": {"barrier for holes": {"bar": "missed, with an error in a change of 0.63 eV, where 0.5 was allowed and predicting no change gives 1.03", "least_change_taken_as_resolved": "0.65 eV"}}, "failed": {"barrier for electrons": "an error in a change of 1.63 eV, against a bar of 0.50 and 1.60 for predicting no change"}}, "known_limit": "Against 12 measured cases on GaN and SiC, ten of this method's conduction edges were within about 0.8 eV, as often high as low. MgO's was about 3 eV too low, and that of an oxide of Al and Ti 1.5 eV too high. So a change in the barrier for electrons between insulators was no better than predicting none.", "caveats": ["By our own rule, a cell is partly crystallised if its cations' strongest Bragg peak is over half a perfect crystal's. Glassy ones have 0.15 to 0.4 of it, and some lie between.", "The hybrid's gaps of these glasses can miss those of real films by about 2 eV either way. Silica's is 9.9 eV against a measured 8.9 (Afanas'ev and Stesmans, 2000), and MgO's barriers on GaN are 2.3 eV for holes and 0.1 for electrons, against a measured 1.2 and 2.8 (Supardan and colleagues, 2019)."], "quench_ps": 14.1, "partly_crystallised": false, "density_g_cm3": 3.979, "optical_permittivity_zz": 4.714, "gap_ev": {"r2scan": 3.383, "hse06": 4.576, "dielectric_dependent_pbe0": 4.981, "dielectric_dependent_pbe0_with_vibrations": 4.731}, "cations": {"Ti": {"anions_around": 5.167, "median_bond_angstrom": 1.893}, "Zr": {"anions_around": 6.7, "median_bond_angstrom": 2.154}}, "largest_force_left_ev_angstrom": 0.035, "structure_from_learned_potential": {"lattice_angstrom": [[10.955, 0.0, 0.0], [0.0, 10.955, 0.0], [0.0, 0.0, 10.955]], "sites_fractional": [["O", 0.3992, 0.4569, 0.4105], ["Ti", 0.6259, 0.122, 0.3884], ["Ti", 0.5308, 0.6728, 0.6276], ["O", 0.985, 0.1886, 0.9371], ["Ti", 0.525, 0.1273, 0.8453], ["O", 0.1762, 0.4709, 0.4478], ["O", 0.8444, 0.7966, 0.9608], ["Ti", 0.689, 0.4893, 0.0882], ["O", 0.0525, 0.4553, 0.8974], ["O", 0.3796, 0.3189, 0.144], ["Ti", 0.2649, 0.1878, 0.145], ["O", 0.3394, 0.5733, 0.1802], ["O", 0.8336, 0.313, 0.7286], ["O", 0.5881, 0.279, 0.8121], ["O", 0.557, 0.8404, 0.265], ["Ti", 0.2191, 0.4259, 0.9343], ["O", 0.1865, 0.8098, 0.9346], ["O", 0.163, 0.3852, 0.0941], ["Ti", 0.2513, 0.8336, 0.3067], ["O", 0.0097, 0.9112, 0.0514], ["O", 0.7551, 0.7927, 0.7206], ["Ti", 0.8988, 0.71, 0.6786], ["O", 0.3843, 0.0881, 0.1825], ["O", 0.0476, 0.2616, 0.6844], ["O", 0.6017, 0.4993, 0.6476], ["O", 0.3606, 0.7283, 0.3644], ["O", 0.097, 0.7643, 0.2881], ["O", 0.4926, 0.8321, 0.5709], ["O", 0.889, 0.6297, 0.3877], ["O", 0.5931, 0.523, 0.9434], ["Ti", 0.028, 0.7674, 0.955], ["Zr", 0.5044, 0.9535, 0.1033], ["Zr", 0.9707, 0.4469, 0.08], ["O", 0.5972, 0.595, 0.2152], ["O", 0.9377, 0.8178, 0.5505], ["O", 0.253, 0.9675, 0.4073], ["O", 0.6896, 0.4544, 0.4085], ["Zr", 0.9938, 0.4435, 0.7157], ["O", 0.6128, 0.0796, 0.2264], ["Ti", 0.9788, 0.1264, 0.7804], ["O", 0.508, 0.0205, 0.4537], ["O", 0.3859, 0.1047, 0.7308], ["O", 0.2304, 0.1375, 0.5479], ["O", 0.3389, 0.8504, 0.1698], ["O", 0.6779, 0.9295, 0.024], ["Zr", 0.256, 0.4401, 0.2729], ["Ti", 0.4684, 0.6357, 0.9256], ["O", 0.006, 0.7435, 0.7919], ["O", 0.7977, 0.1679, 0.3776], ["Ti", 0.5264, 0.2286, 0.1648], ["Ti", 0.0098, 0.5235, 0.4471], ["O", 0.1958, 0.434, 0.6993], ["Ti", 0.8942, 0.9571, 0.4869], ["Zr", 0.2645, 0.9529, 0.8593], ["O", 0.5307, 0.2544, 0.3485], ["Ti", 0.1495, 0.1291, 0.4003], ["O", 0.8797, 0.998, 0.8333], ["O", 0.6414, 0.3468, 0.1423], ["Zr", 0.5457, 0.3725, 0.5003], ["Zr", 0.6982, 0.4241, 0.7982], ["O", 0.5193, 0.7092, 0.7886], ["O", 0.2039, 0.0814, 0.012], ["O", 0.9024, 0.0782, 0.6095], ["O", 0.5393, 0.1473, 0.0162], ["Zr", 0.3583, 0.9858, 0.5729], ["Ti", 0.9276, 0.1705, 0.2695], ["O", 0.0057, 0.0094, 0.3786], ["O", 0.8416, 0.5531, 0.7384], ["Ti", 0.4472, 0.6929, 0.2142], ["O", 0.1337, 0.0716, 0.779], ["Ti", 0.8289, 0.8999, 0.0978], ["Ti", 0.7191, 0.5932, 0.3416], ["O", 0.2804, 0.2851, 0.8836], ["Ti", 0.3004, 0.4778, 0.5642], ["Ti", 0.0383, 0.0773, 0.0504], ["Ti", 0.5888, 0.8572, 0.4271], ["O", 0.4905, 0.743, 0.0478], ["O", 0.4291, 0.9679, 0.9325], ["O", 0.9214, 0.4119, 0.5243], ["O", 0.0151, 0.6401, 0.0674], ["Ti", 0.747, 0.9042, 0.8452], ["O", 0.0178, 0.2287, 0.4202], ["O", 0.2427, 0.2484, 0.3144], ["Zr", 0.2406, 0.2419, 0.7061], ["O", 0.3807, 0.6144, 0.6071], ["O", 0.2825, 0.8827, 0.6917], ["O", 0.6594, 0.2307, 0.545], ["O", 0.3856, 0.337, 0.6097], ["Ti", 0.9705, 0.6798, 0.2354], ["O", 0.0294, 0.5959, 0.5978], ["O", 0.0973, 0.1313, 0.2031], ["O", 0.8762, 0.064, 0.1451], ["O", 0.325, 0.5509, 0.917], ["O", 0.8413, 0.7942, 0.2215], ["O", 0.6398, 0.6919, 0.4628], ["O", 0.9214, 0.3072, 0.1855], ["Zr", 0.8501, 0.2431, 0.5462], ["O", 0.7298, 0.9462, 0.4359], ["O", 0.0566, 0.5163, 0.2649], ["O", 0.8226, 0.5433, 0.1829], ["O", 0.6338, 0.0206, 0.792], ["O", 0.8077, 0.4375, 0.9723]]}, "structure_after_r2scan": {"lattice_angstrom": [[10.832, -0.031, -0.015], [-0.031, 11.169, 0.034], [-0.015, 0.034, 10.862]], "sites_fractional": [["O", 0.3995, 0.4566, 0.4106], ["Ti", 0.6258, 0.1256, 0.3925], ["Ti", 0.5235, 0.6718, 0.6217], ["O", 0.9872, 0.1863, 0.938], ["Ti", 0.5311, 0.1291, 0.8446], ["O", 0.1751, 0.4638, 0.4463], ["O", 0.843, 0.7974, 0.9628], ["Ti", 0.6852, 0.4912, 0.0879], ["O", 0.0465, 0.4539, 0.8968], ["O", 0.3792, 0.317, 0.1416], ["Ti", 0.2645, 0.1876, 0.1412], ["O", 0.3406, 0.572, 0.1793], ["O", 0.8291, 0.3208, 0.726], ["O", 0.588, 0.2804, 0.8098], ["O", 0.5574, 0.8426, 0.2655], ["Ti", 0.2163, 0.426, 0.9289], ["O", 0.1877, 0.8138, 0.9375], ["O", 0.1618, 0.3909, 0.0918], ["Ti", 0.2509, 0.8349, 0.3077], ["O", 0.0093, 0.9078, 0.0581], ["O", 0.763, 0.7982, 0.7198], ["Ti", 0.9013, 0.7078, 0.677], ["O", 0.3832, 0.0899, 0.1829], ["O", 0.0423, 0.2593, 0.6836], ["O", 0.5945, 0.4995, 0.6449], ["O", 0.3575, 0.7274, 0.3624], ["O", 0.0963, 0.7632, 0.2891], ["O", 0.4885, 0.829, 0.5667], ["O", 0.8874, 0.6286, 0.3893], ["O", 0.5884, 0.5253, 0.9423], ["Ti", 0.0283, 0.768, 0.9566], ["Zr", 0.5058, 0.9573, 0.1065], ["Zr", 0.9688, 0.449, 0.081], ["O", 0.5965, 0.6014, 0.2126], ["O", 0.9491, 0.8171, 0.5521], ["O", 0.2573, 0.9675, 0.4078], ["O", 0.6859, 0.4574, 0.4057], ["Zr", 0.99, 0.4424, 0.7144], ["O", 0.6129, 0.0821, 0.2287], ["Ti", 0.9827, 0.1236, 0.7814], ["O", 0.5151, 0.0191, 0.4605], ["O", 0.3894, 0.1066, 0.7312], ["O", 0.2325, 0.1371, 0.5471], ["O", 0.3382, 0.8525, 0.1691], ["O", 0.6781, 0.9301, 0.0255], ["Zr", 0.2568, 0.4373, 0.2705], ["Ti", 0.465, 0.6374, 0.9208], ["O", 0.0086, 0.7339, 0.7943], ["O", 0.7985, 0.1679, 0.3796], ["Ti", 0.5273, 0.229, 0.1653], ["Ti", 0.0094, 0.5225, 0.4458], ["O", 0.1938, 0.4289, 0.7026], ["Ti", 0.9, 0.9548, 0.4929], ["Zr", 0.2672, 0.9547, 0.8622], ["O", 0.5273, 0.2527, 0.3497], ["Ti", 0.152, 0.1269, 0.3987], ["O", 0.8904, 0.9933, 0.8424], ["O", 0.6379, 0.3507, 0.1448], ["Zr", 0.5454, 0.3721, 0.5004], ["Zr", 0.6931, 0.4283, 0.7966], ["O", 0.5226, 0.7091, 0.7836], ["O", 0.2037, 0.0779, 0.0124], ["O", 0.901, 0.0758, 0.6142], ["O", 0.5426, 0.1491, 0.0162], ["Zr", 0.3602, 0.9873, 0.5738], ["Ti", 0.927, 0.1724, 0.2687], ["O", 0.009, 0.009, 0.3813], ["O", 0.8382, 0.5544, 0.7343], ["Ti", 0.4436, 0.6945, 0.2097], ["O", 0.1391, 0.0742, 0.7773], ["Ti", 0.8288, 0.8986, 0.1024], ["Ti", 0.7169, 0.5953, 0.3413], ["O", 0.2768, 0.2842, 0.8855], ["Ti", 0.2979, 0.4759, 0.5648], ["Ti", 0.0353, 0.0723, 0.0506], ["Ti", 0.5932, 0.8577, 0.4278], ["O", 0.4861, 0.7428, 0.0429], ["O", 0.4339, 0.9699, 0.9334], ["O", 0.9217, 0.4092, 0.5198], ["O", 0.0147, 0.6408, 0.0663], ["Ti", 0.7519, 0.9044, 0.8464], ["O", 0.0189, 0.2251, 0.4204], ["O", 0.241, 0.2494, 0.3116], ["Zr", 0.2418, 0.241, 0.7066], ["O", 0.3701, 0.6149, 0.6078], ["O", 0.2841, 0.8862, 0.6945], ["O", 0.6606, 0.2328, 0.5448], ["O", 0.3838, 0.3365, 0.61], ["Ti", 0.9701, 0.6785, 0.235], ["O", 0.0318, 0.5916, 0.5974], ["O", 0.0966, 0.1311, 0.2013], ["O", 0.8756, 0.0616, 0.1479], ["O", 0.3212, 0.5514, 0.9115], ["O", 0.8383, 0.789, 0.2223], ["O", 0.6383, 0.6927, 0.4636], ["O", 0.9206, 0.3066, 0.1834], ["Zr", 0.8551, 0.2412, 0.5494], ["O", 0.7371, 0.9431, 0.4365], ["O", 0.0555, 0.5179, 0.2639], ["O", 0.8211, 0.5433, 0.1827], ["O", 0.6427, 0.0247, 0.7929], ["O", 0.8038, 0.4401, 0.9721]]}, "run_times": ["r²SCAN and HSE06 on the channel's crystal in our DFT code (4 atoms): 11 s on 16 vCPUs (Intel Xeon).", "melt and quench of the insulator on the channel with PET-MAD, 10 runs (285 atoms): 976 to 1,726 s each on 16 vCPUs (AMD EPYC, Intel Xeon).", "r²SCAN relaxation of the stack in our DFT code, 10 runs (375 atoms): 345 to 921 s each on 16 vCPUs (AMD EPYC, Intel Xeon).", "melt, quench and vibrations of the glass with PET-MAD, on its energy's gradient, 6 runs (102 atoms): 3,363 to 4,327 s each on 4 vCPUs (AMD EPYC).", "r²SCAN relaxation of the glass in our DFT code, 6 runs (102 atoms): 132 to 402 s each on 16 vCPUs (AMD EPYC).", "levels of the glass in our DFT code, once with HSE06 and twice with dielectric-dependent PBE0, 6 runs (102 atoms): 235 to 548 s each on 16 vCPUs (AMD EPYC)."]}